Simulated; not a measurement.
{"formula": "Ag2FeGaO4", "space_group": "P-3m1", "property": "magnetic ground state among collinear orders", "method": {"name": "r²SCAN+U (U = 2.5 eV on Fe)", "program": "dft", "known_error": "On oxides and halides with a U in our tests, it told rightly whether a magnet has a net moment or is an antiferromagnet in 158 of 184, missed measured ordered moments by 0.3 μB on average, and gave an order to 10 of 11 that really have none. Its competing phases and elements may have used one too. Put on one zero, their energies agreed within 0.13 meV per atom in nine of ten, but about one magnetic run in fifty ended in another state."}, "notes": ["The moments are spins alone, and a site's is that within a sphere whose radius is about 0.4 of its atom's shortest bond.", "A label such as O1 counts that element's sites, in the structure's order.", "In our tests on oxides, the gap in r²SCAN with a U missed measured ones by 0.5 eV on average, and was about as often too wide as too narrow."], "caution": "Some of these results are doubtful; see the notes after them.", "structure": {"cell": {"a": 3.012, "c": 12.442}, "sites": [["Ag", "2d", "1/3", "2/3", 0.2512], ["Fe", "1a", 0, 0, 0], ["Ga", "1b", 0, 0, 0.5], ["O", "2d", "1/3", "2/3", 0.0834], ["O", "2d", "1/3", "2/3", 0.4201]], "relaxed_in": "r²SCAN+U (U = 2.5 eV on Fe)", "starting_structure": "a calculated one from the Open Quantum Materials Database"}, "values": {"magnetic_order": "antiferromagnetic", "kind_of_order_is_decided_in_this_method": true, "net_moment_μB_per_formula_unit": 0.0, "site_moments_μB": {"Fe": [3.99, -3.99], "O1": [0.27, -0.27, 0.09, -0.09]}, "list_of_orders": [{"order": "the ground state's order (spins opposed in 1/3 of the Fe–Fe pairs at 3.01 Å and all at 12.45 Å)", "energy_meV_per_magnetic_atom": -7.5}, {"order": "spins opposed in 1/3 of the Fe–Fe pairs at 3.01 Å and half at 12.45 Å", "energy_meV_per_magnetic_atom": -7.5}, {"order": "spins opposed in 1/3 of the Fe–Fe pairs at 3.01 Å and none at 12.45 Å", "energy_meV_per_magnetic_atom": -7.5}, {"order": "spins opposed in 2/3 of the Fe–Fe pairs at 3.01 Å and none at 12.45 Å", "energy_meV_per_magnetic_atom": -0.9}, {"order": "parallel spins", "energy_meV_per_magnetic_atom": 0}]}, "ground_state": {"method": "r²SCAN+U", "program": "dft", "energy_above_hull_meV_per_atom": 2}, "notes_on_the_results": {"notes": ["By their coarse meshes of k-points, the list's energies can be several meV off.", "Spins are opposed in 1/3 of the Fe–Fe pairs at 3.01 Å. The spins form (012) layers 2.4 Å apart, two up and two down.", "This is the lowest state found from nine collinear starts. The list's distances and energies, per Fe, are from rougher runs with fewer k-points, on the structure relaxed from parallel spins. With the two compared states relaxed and with the full k-points, this state lies 8.3 meV per Fe below parallel spins. The list leaves out further states, from 0.0 up."]}}